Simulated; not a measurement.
{"formula": "Ba2PdAu", "space_group": "P2_1/m", "property": "Bader charges", "method": {"name": "r²SCAN, with Bader's analysis of the density", "program": "our DFT code", "known_error": "In our tests on over 100 crystals, our DFT code's and VASP's mean charges of an element differed by 0.01 e in the median, and by about 0.3 e at most, in perchlorates, where our DFT code's match a calculation with all the electrons."}, "notes": ["A Bader charge is not an oxidation state: in a salt it's usually smaller, and in an alloy it also counts how the atoms share the space.", "Our own script averages the atoms' charges, and gives any maximum of the density on a bond between two like atoms of a non-metal or metalloid to those atoms.", "Electrons between the atoms, as in an electride, count as an atom's unless the density has a maximum there.", "The values leave out spin–orbit coupling."], "caution": "The crystal's structure or ground state is in some doubt; see the notes after the results.", "values": {"mean_charges_e": {"Ba": 1.18, "Pd": -1.2, "Au": -1.17}, "mean_basin_volumes_Å3": {"Ba": 29.9, "Pd": 33.9, "Au": 35.6}}, "structure": {"cell": {"a": 6.463, "b": 4.766, "c": 8.946, "beta": 110.34}, "sites": [["Ba", "2e", 0.2253, 0.25, 0.4347], ["Ba", "2e", 0.2285, 0.25, 0.928], ["Pd", "2e", 0.6399, 0.25, 0.2852], ["Au", "2e", 0.6493, 0.25, 0.7876]], "relaxed_in": "r²SCAN", "starting_structure": "a calculated one from the Open Quantum Materials Database"}, "ground_state": {"method": "r²SCAN", "program": "our DFT code", "energy_above_hull_meV_per_atom": 0, "magnetic_order": "none"}, "notes_on_the_results": {"notes": ["The remaining notes are on the crystal's structure and ground state.", "Learned potentials relaxed some other structures of this formula and put them higher, and DFT didn't calculate them, so one may still be lower."]}, "run_times": {"this_property": ["Our DFT code, r²SCAN single point with Bader charges (8 atoms, 336 k-points): 17 s on 16 vCPUs (AMD EPYC)."]}}